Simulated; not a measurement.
{"formula": "Ag2FeAlO4", "space_group": "P-3m1", "property": "magnetic ground state among collinear orders", "method": {"name": "r²SCAN+U (U = 2.5 eV on Fe)", "program": "dft", "known_error": "On oxides and halides with a U in our tests, it told rightly whether a magnet has a net moment or is an antiferromagnet in 158 of 184, missed measured ordered moments by 0.3 μB on average, and gave an order to 10 of 11 that really have none. Its competing phases and elements may have used one too. Put on one zero, their energies agreed within 0.13 meV per atom in nine of ten, but about one magnetic run in fifty ended in another state."}, "notes": ["The moments are spins alone, and a site's is that within a sphere whose radius is about 0.4 of its atom's shortest bond.", "A label such as O1 counts that element's sites, in the structure's order.", "In our tests on oxides, the gap in r²SCAN with a U missed measured ones by 0.5 eV on average, and was about as often too wide as too narrow."], "caution": "Some of these results are doubtful; see the notes after them.", "structure": {"cell": {"a": 2.955, "c": 12.394}, "sites": [["Ag", "2d", "1/3", "2/3", 0.2543], ["Fe", "1a", 0, 0, 0], ["Al", "1b", 0, 0, 0.5], ["O", "2d", "1/3", "2/3", 0.0857], ["O", "2d", "1/3", "2/3", 0.4245]], "relaxed_in": "r²SCAN+U (U = 2.5 eV on Fe)", "starting_structure": "a calculated one from the Open Quantum Materials Database"}, "values": {"magnetic_order": "antiferromagnetic", "kind_of_order_is_decided_in_this_method": true, "net_moment_μB_per_formula_unit": 0.0, "site_moments_μB": {"Fe": [3.97, -3.97], "O1": [0.28, -0.28, 0.1, -0.1]}, "list_of_orders": [{"order": "the ground state's order (spins opposed in 1/3 of the Fe–Fe pairs at 2.95 Å and all at 12.40 Å)", "energy_meV_per_magnetic_atom": -6.8}, {"order": "spins opposed in 1/3 of the Fe–Fe pairs at 2.95 Å and half at 12.40 Å", "energy_meV_per_magnetic_atom": -6.8}, {"order": "spins opposed in 1/3 of the Fe–Fe pairs at 2.95 Å and none at 12.40 Å", "energy_meV_per_magnetic_atom": -6.7}, {"order": "spins opposed in none of the Fe–Fe pairs at 2.95 Å and all at 12.40 Å", "energy_meV_per_magnetic_atom": 0.0}, {"order": "parallel spins", "energy_meV_per_magnetic_atom": 0}]}, "ground_state": {"method": "r²SCAN+U", "program": "dft", "energy_above_hull_meV_per_atom": 18}, "notes_on_the_results": {"notes": ["By their coarse meshes of k-points, the list's energies can be several meV off.", "Spins are opposed in 1/3 of the Fe–Fe pairs at 2.95 Å. The spins form (012) layers 2.4 Å apart, two up and two down.", "This is the lowest state found from nine collinear starts. The list's distances and energies, per Fe, are from rougher runs with fewer k-points, on the structure relaxed from parallel spins. With the two compared states relaxed and with the full k-points, this state lies 7.4 meV per Fe below parallel spins. The list leaves out further states, from +3.9 up."]}}